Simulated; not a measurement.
{"formula": "Mg2ZnSb2", "space_group": "P3m1", "property": "electronic permittivity and Born charges", "method": {"name": "HSE06 perturbation theory, with the ions held, on the structure from r²SCAN", "program": "dft", "known_error": "In our tests of HSE06 on 19 crystals without moments, the electronic permittivity was typically 2% from the measured one, and at worst 35% too low."}, "notes": ["The indices and the reflectance, at normal incidence, hold well below the gap and above the vibrations, and the polarisability is by Clausius and Mossotti's relation. A single permittivity is a mean over directions, and the single index and the reflectance follow from the mean electronic permittivity. The principal indices are listed lowest first, and the birefringence is their spread.", "Tensors have x along a and y in the plane of a and b, and a Born tensor is that of the atom at its site's listed position, with a row for each direction of the field. An element's sites are numbered in the structure's order.", "The structure's stability wasn't tested in HSE06.", "The remaining notes are on the crystal's structure and ground state.", "With spin–orbit coupling a gap in r²SCAN is usually too narrow, so it needn't be nearer the real one than the gap without."], "caution": "Some of these results are doubtful; see the notes after them.", "values": {"electronic_permittivity": 14.2, "refractive_index": 3.77, "principal_refractive_indices": [3.723, 3.723, 3.869], "birefringence": 0.146, "reflectance_below_the_gap": 0.337, "electronic_polarisability_Å3_per_formula_unit": 24.0, "electronic_permittivity_tensor": [[13.9, 0, 0], [0, 13.9, 0], [0, 0, 15.0]], "born_charges_e": [{"site": "Mg1", "mean": 1.69, "tensor": [[1.73, 0, 0], [0, 1.73, 0], [0, 0, 1.6]]}, {"site": "Mg2", "mean": 3.39, "tensor": [[3.26, 0, 0], [0, 3.26, 0], [0, 0, 3.65]]}, {"site": "Zn", "mean": 2.15, "tensor": [[2.26, 0, 0], [0, 2.26, 0], [0, 0, 1.93]]}, {"site": "Sb1", "mean": -3.87, "tensor": [[-4.04, 0, 0], [0, -4.04, 0], [0, 0, -3.52]]}, {"site": "Sb2", "mean": -3.36, "tensor": [[-3.21, 0, 0], [0, -3.21, 0], [0, 0, -3.66]]}]}, "structure": {"cell": {"a": 4.437, "c": 7.246}, "sites": [["Mg", "1a", 0, 0, 0], ["Mg", "1b", "1/3", "2/3", 0.3668], ["Zn", "1c", "2/3", "1/3", 0.7526], ["Sb", "1a", 0, 0, 0.6124], ["Sb", "1c", "2/3", "1/3", 0.1493]], "relaxed_in": "r²SCAN", "starting_structure": "a calculated one from the Materials Project"}, "ground_state": {"method": "r²SCAN", "program": "dft", "energy_above_hull_meV_per_atom": 19, "magnetic_order": "none"}, "notes_on_the_results": {"notes": ["Where the gap without exact exchange is narrow or closed, as it is here, HSE06's electronic permittivity can be far off.", "Spin–orbit coupling closes the gap in r²SCAN, so these values, which leave it out, may be far off.", "The remaining notes are on the crystal's structure and ground state.", "Learned potentials relaxed some other structures of this formula and put them higher, and DFT didn't calculate them, so one may still be lower.", "In r²SCAN, a gap as narrow as this crystal's is often half the real one, or less."]}, "run_times": {"this_property": ["HSE06 single point (5 atoms, 75 k-points): 10 s on 16 vCPUs (AMD EPYC).", "HSE06 DFPT permittivity and Born charges with their ground state (5 atoms, 75 k-points, 1,568-point k-mesh for the field's response in a reduced basis, 4,800-point k-mesh for the sum of the electric susceptibility, 18-point k-mesh for the exact exchange in that response): 8.4 min on 32 vCPUs (AMD EPYC).", "Together these used 4.5 vCPU-hours."]}}